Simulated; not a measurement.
{"formula": "MgZr2Ta", "space_group": "Pmmm", "property": "optical response and colour of a metal", "method": {"name": "r²SCAN", "program": "dft", "known_error": "In our tests on 21 metals, its reflectance near 633 nm missed the measured one by 4 percentage points in the median, but by 19 to 28 in copper, TiN and AuAl₂, and in an earlier test by 38 in VN."}, "notes": ["The spectrum is that of independent particles, without local fields or spin–orbit coupling. The free electrons' damping isn't calculated, but taken as 0.1 eV. The transitions between bands are smeared by 0.1 eV, and their lifetimes, which would smooth peaks and dips, are left out.", "A reflectance is a flat surface's at normal incidence, and the colour is that of its mirror reflection in daylight. They and ε are means over polarisations. The film is free-standing and has that mean ε, and the sunlight is AM1.5G. The sphere is far smaller than the wavelength, and a value for a range is a mean over photon energy.", "The lowest plasmon is taken as the first energy at which ε₁ rises through zero with an ε₂ under 2, or under 5 if that zero is sharp. The strongest peak of energy loss can lie far higher. Over 8 eV ε₁ often grazes zero, so the plasmon can be many eV wide, and another zero could have counted. Its energy hasn't been tested against measurement."], "structure": {"cell": {"a": 3.183, "b": 3.76, "c": 7.17}, "sites": [["Mg", "1a", 0, 0, 0], ["Zr", "2t", 0.5, 0.5, 0.2669], ["Ta", "1c", 0, 0, 0.5]], "relaxed_in": "r²SCAN", "starting_structure": "a calculated one from the Alexandria database"}, "values": {"unscreened_plasma_energy_of_free_electrons_eV": 4.34, "least_unscreened_plasma_energy_over_polarisations_eV": 3.3, "polarisation_of_plasmon_and_onset": "along a", "lowest_plasmon_eV": 16.37, "interband_onset_eV": null, "reflectance_percent": {"450 nm": 55, "550 nm": 58, "633 nm": 58, "650 nm": 59}, "permittivity_at_633_nm": {"ε1": -3.5, "ε2": 23}, "interband_ε2": {"0.5 eV": 39, "0.75 eV": 40, "1 eV": 36, "1.25 eV": 33, "1.5 eV": 31, "2 eV": 22, "3 eV": 14, "5 eV": 9.3}, "plasmonic_quality_−ε1/ε2_at_633_nm": 0.15, "colour_CIELAB": {"L*": 80, "a*": 0, "b*": 2, "C*": 2}, "sunlight_absorbed_by_an_opaque_piece_percent": 40, "daylight_through_a_10_nm_film_percent": 21, "width_of_hyperbolic_range_eV": 0.0, "absorption_of_a_small_sphere_in_water_um2_per_um3": {"400 to 700 nm": 15, "700 to 1350 nm": 4.4}, "mean_interband_ε2_from_800_to_2500_nm": 35}, "ground_state": {"method": "r²SCAN", "program": "dft", "energy_above_hull_meV_per_atom": 111, "magnetic_order": "none"}, "notes_on_the_results": {"notes": ["The free electrons' plasma energy is 4.34 eV (5.2 along a, 4.3 along b and 3.3 along c). The plasmon is given for light polarised along a, where the crystal conducts best. With the transitions between bands, the lowest plasmon lies at 16.37 eV, where that polarisation's ε₁ rises through zero and ε₂, with the free electrons' part, is 0.39.", "For light polarised along a, the ε₂ of the transitions between bands is already over 1 at 0.3 eV, the lowest energy that is looked at, so no onset is given. A clear window, in which it stays under 1 just above the plasmon, is looked for only where the plasmon lies under 5 eV.", "At 633 nm, depending on the polarisation, it reflects 60% along a, 53% along b and 62% along c, a contrast of 9 points.", "The absorption of a small sphere of it in water has no strong, clear peak between 0.5 and 5 eV, but rises to 59 μm² per μm³ by 5 eV. The sphere's plasmon needs ε₁ near −3.5 and a small ε₂.", "From 0.51 eV to 1.78 eV, ε₁ is negative for one polarisation and positive for another, and that is the widest of several such stretches. But to count as hyperbolic it has to be larger in size than ε₂ in both, and no such range is 0.05 eV wide. Within that stretch it comes nearest at 0.67 eV, where ε is −28 + 50i along a, −17 + 47i along b and 20 + 34i along c."]}, "run_times": {"this_property": ["r²SCAN single point with independent-particle optics (4 atoms, 700 k-points, 350-point k-mesh for the optics, 66 bands, k·p interpolation between the k-points): 65 s on 4 vCPUs (Intel Xeon)."]}}